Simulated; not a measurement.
{"formula": "Rb2NaMnF6", "space_group": "I4/mmm", "property": "band gap", "method": {"name": "HSE06, without phonons or spin–orbit coupling", "program": "dft", "known_error": "In our tests on 44 magnetic insulators of 3d metals, HSE06 missed the measured gap, mostly an edge of absorption, by 0.7 eV on average, and was usually too wide."}, "notes": ["The least direct gap is taken within one spin.", "Excitations within a partly filled d shell can absorb light far below this gap.", "Coordinates of k are in the reciprocal axes of the conventional cell.", "The remaining notes are on the crystal's structure and ground state.", "r²SCAN+U can choose the wrong magnetic order, or give one to a crystal that really has none."], "caution": "The crystal's structure or ground state is in some doubt; see the notes after the results.", "structure": {"cell": {"a": 5.879, "c": 8.704}, "sites": [["Rb", "4d", 0, 0.5, 0.25], ["Na", "2a", 0, 0, 0], ["Mn", "2b", 0, 0, 0.5], ["F", "4e", 0, 0, 0.2587], ["F", "8h", 0.2747, 0.2747, 0]], "relaxed_in": "r²SCAN+U (U = 1.7 eV on Mn)", "starting_structure": "a measured one from the Crystallography Open Database"}, "values": {"band_gap_eV": 3.52, "gap_type": "indirect", "valence_top_at": "Γ", "conduction_bottom_at": "zone-boundary point k = (0.5, 0.5, 0.5)", "least_direct_gap_eV": 3.58, "least_direct_gap_at": "zone-boundary point k = (0.5, 0.5, 0.5)", "sizes_of_the_largest_moments_within_atomic_spheres_μB": {"Mn": 3.3}}, "ground_state": {"method": "r²SCAN+U", "program": "dft", "energy_above_hull_meV_per_atom": 0, "band_gap_eV": 1.67, "magnetic_order": "ferromagnetic", "kind_of_order_is_decided_in_this_method": false}, "notes_on_the_results": {"notes": ["Both edges belong to the majority spin.", "The remaining notes are on the crystal's structure and ground state.", "The magnetic order is undecided, since the lowest states are too close to rank with confidence.", "The gap depends on the order: in r²SCAN+U and on the same k-points, another state, with opposed spins and no net moment, has a gap that is 0.16 eV wider."]}, "run_times": {"this_property": ["HSE06 single point with band energies (10 atoms, 75 k-points, bands at 4 k-points, spin-polarised): 25 s on 16 vCPUs (AMD EPYC)."]}}